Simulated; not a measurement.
{"formula": "HfGeF6", "space_group": "Fm-3m", "property": "band gap", "method": {"name": "HSE06, without phonons or spin–orbit coupling, but for the values that name the coupling", "program": "dft"}, "notes": ["The change that spin–orbit coupling makes to the gap is from HSE06 made self-consistent with it."], "structure": {"cell": {"a": 8.48}, "sites": [["Hf", "4a", 0, 0, 0], ["Ge", "4b", 0.5, 0.5, 0.5], ["F", "24e", 0.2363, 0, 0]], "relaxed_in": "r²SCAN", "starting_structure": "a calculated one, made by putting other elements into a structure from the Materials Project or the Crystallography Open Database and relaxing it with the learned potential PET-OMat"}, "values": {"band_gap_eV": 6.22, "gap_type": "direct", "valence_top_at": "L", "conduction_bottom_at": "L", "least_direct_gap_eV": 6.22, "band_gap_with_spin_orbit_eV": 6.18, "least_direct_gap_with_spin_orbit_eV": 6.18}, "ground_state": {"method": "r²SCAN", "program": "dft", "energy_above_hull_meV_per_atom": 116, "band_gap_eV": 5.26, "band_gap_with_spin_orbit_eV": 5.21, "magnetic_order": "none"}, "notes_on_the_results": {"on_the_method": {"known_error": "In our tests on 19 halides to which it gave over 6 eV, HSE06 was 2 eV narrower than the measured gap on average."}}, "run_times": {"this_property": ["HSE06 single point (8 atoms, 4×4×4 k-mesh): 9 s on 16 vCPUs (AMD EPYC).", "HSE06 single point with band energies (8 atoms, 3×3×3 k-mesh, bands at 1 k-point): 10 s on 16 vCPUs (AMD EPYC).", "HSE06+SOC single point with band energies (8 atoms, 3×3×3 k-mesh, bands at 1 k-point): 52 s on 16 vCPUs (AMD EPYC).", "Together these used 19 vCPU-minutes."]}}